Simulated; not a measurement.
{"property": "core-level binding energies and their shifts (XPS)", "molecule": "CH3F", "molecule_name": "fluoromethane", "structure_from": "One conformer of a single free molecule, which r²SCAN+rVV10 in our DFT code relaxed from the learned potential OrbMol's. Some such vapours are largely dimers, and some of these compounds may never have been made.", "series": ["Core levels of the fluoromethanes, as free molecules, changing the number of F", "Core levels of compounds of C, as free molecules, changing the ligands"], "definition": "A binding energy is the energy that takes one electron out of that atom's core shell, with the other electrons relaxed and the nuclei held, as in the main line of an X-ray photoelectron spectrum (XPS). It counts from the vacuum level. A shift is this line less the other, so that a positive one is a higher binding energy. Its initial-state part is the change in the depth of the shell's Kohn–Sham level without a hole, and its final-state part is the rest, which is negative where the hole is better screened. Satellites, multiplets and vibrations are left out.", "method": "Plane-wave PAW DFT in VASP 6.6.1, in r²SCAN, HSE06, RPBE and PBEsol, all on that one structure, with a cutoff of 450 eV, real-space projectors, Gaussian smearing of 0.05 eV and a cube 13 Å wide, with the Coulomb kernel cut off. The PAW files are C, H and F. Each energy is the difference of two self-consistent total energies, with and without the hole (ΔSCF). The hole is spherical and has no spin, and the rest of the core is frozen. The runs have no spin. The electron leaves the molecule. With a hole the bands' fillings are held, with few or no empty bands, so VASP's warnings of too few bands and of their order are expected. The energy is minimised until a step gains under 3 meV, or for at most 40 steps (twice, if those still gain over 30), in PBEsol from the ground state's orbitals, and then in each other functional from the last one's. That aims at the state which grows out of the ground state, though where the hole pulls an empty level down, electrons can drift into it. Charges are Bader's, from critic2, and count the hole's own. They're only a rough guide to a shift, since a hole makes its atom's basin swell, and the border between two atoms of one element moves easily.", "scale": "The calculation gives only differences, so each functional is made to match one measured line of each element, which no shift depends on: C 1s at 290.84 eV in CH4 gas (as given by Wang and Chong, 2025); F 1s at 694.31 eV in HF gas (as given by Beach, 1985).", "known_errors": "Our lab check was on free molecules. r²SCAN missed 90 measured shifts between two gases or two atoms of one by 0.14 eV on average, or 7% of their mean size (HSE06 by 0.16 eV, RPBE by 0.21 eV and PBEsol by 0.17 eV), and by 0.8 at most, and had the right sign in 86 of the 86 of 0.2 eV or more. That met our own marks. On the molecules by which we chose the PAW files, r²SCAN's shifts differed on average from those of all-electron PySCF, whose whole core relaxes, by 0.05 eV for C (1%; 10 molecules; 0.03 eV in the final-state part alone) and 0.03 eV for F (3%; 8 molecules; 0.01 eV in the final-state part alone). A line also depends on its structure: bonds 0.02 Å shorter moved one molecule's Hf 4f by 0.22 eV.", "second_code": "PySCF repeated the shifts on the same structures, also with a spherical hole that has no spin, but always in the line's own shell, and with the whole core relaxed. Its r²SCAN has all electrons, scalar relativity (X2C), and Dyall's triple-zeta basis, with its core functions on the hole's atom. That missed 84 of our check's measured shifts by 0.14 eV on average, or 7%, where VASP's r²SCAN missed them by 0.13. Its CCSD(T) correlates the valence of a Hartree–Fock state, in which our own script holds the hole as a fixed potential. It has no relativity, and def2-TZVP, which is uncontracted on the hole's atom. That missed 59 of our check's measured shifts by 0.07 eV on average, or 3%, where VASP's r²SCAN missed them by 0.10.", "lines": [{"line": "C 1s", "atom": "C1", "which_is": "C bonded to 3 H and F", "atoms_like_it_with_itself": 1, "bond_lengths_ang": {"H": [1.09, 1.09, 1.09], "F": [1.39]}, "binding_energy_eV": {"r²SCAN": 293.6, "HSE06": 293.63, "RPBE": 293.5, "PBEsol": 293.54}, "shifts": [{"from": "free CH4's C bonded to 4 H", "eV": {"r²SCAN": 2.76, "HSE06": 2.79, "RPBE": 2.66, "PBEsol": 2.7}, "initial-state_part_in_r²SCAN_eV": 2.55, "final-state_part_in_r²SCAN_eV": 0.21}], "that_shift_in_PySCF": {"eV": {"r²SCAN": 2.72, "CCSD(T)": 2.73}}, "in_r²SCAN": {"bader_charge_without_and_with_the_hole_e": [0.55, -0.44]}}, {"line": "F 1s", "atom": "F2", "which_is": "F bonded to C", "atoms_like_it_with_itself": 1, "bond_lengths_ang": {"C": [1.39]}, "binding_energy_eV": {"r²SCAN": 692.85, "HSE06": 692.82, "RPBE": 692.83, "PBEsol": 692.96}, "shifts": [{"from": "free HF's F bonded to H", "eV": {"r²SCAN": -1.46, "HSE06": -1.49, "RPBE": -1.48, "PBEsol": -1.35}, "initial-state_part_in_r²SCAN_eV": -0.36, "final-state_part_in_r²SCAN_eV": -1.1}], "that_shift_in_PySCF": {"eV": {"r²SCAN": -1.43, "CCSD(T)": -1.45}}, "in_r²SCAN": {"bader_charge_without_and_with_the_hole_e": [-0.67, 0.09]}}], "agreement_of_the_functionals": {"shifts_whose_sign_they_agree_on": 2, "shifts_whose_sign_they_disagree_on": 0, "their_mean_span": "0.14 eV, or 6% of the shifts' mean size"}, "structure": {"about": "In Å. The atoms with lines are numbered.", "atoms": ["C1 0.00 0.00 0.00", "F2 0.15 -0.49 1.29", "H -0.75 -0.60 -0.52", "H 0.96 -0.07 -0.51", "H -0.33 1.04 0.06"]}, "run_times": ["a molecule's ground state and core hole in PySCF, in r²SCAN, 2 runs (5 atoms): 16 to 22 s each on 16 vCPUs (AMD EPYC).", "a molecule's ground state and core hole in PySCF, in CCSD(T), 2 runs (5 atoms): 9 to 25 s each on 16 vCPUs (AMD EPYC, Intel Xeon)."]}